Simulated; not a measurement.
{"formula": "CoPd2Se6", "space_group": "C2/m", "property": "plasma frequency and Fermi velocity", "method": {"name": "r²SCAN+rVV10", "program": "The DFT code and BoltzTraP2 26.3.1", "known_error": "In our tests on 28 metals, its plasma frequencies missed the measured ones by 13% in the median and were mostly too high, most of all in the magnets Fe and FeSn, at 1.7 and 2.6 times the measured."}, "notes": ["BoltzTraP2 interpolated the bands from 295 irreducible k-points. The sums over the Fermi surface are at 300 K, without spin–orbit coupling. The plasma frequency is Drude's, unscreened. All electrons are taken to have one mean free path λ, which isn't calculated. Correlations that make electrons heavier are left out."], "values": {"plasma_frequency_eV": 2.52, "rms_fermi_velocity_1e5_m_per_s": 4.22, "resistivity_times_mean_free_path_1e-16_ohm_m2": 36.6, "lowest_plasma_frequency_eV": 1.52, "highest_plasma_frequency_eV": 3.08, "resistivity_times_mean_free_path_along_best_axis_1e-16_ohm_m2": 27.5, "resistivity_times_mean_free_path_along_worst_axis_1e-16_ohm_m2": 76.5}, "structure": {"cell": {"a": 10.833, "b": 3.672, "c": 11.093, "beta": 122.09}, "sites": [["Co", "2a", 0, 0, 0], ["Pd", "4i", 0.3341, 0, 0.6715], ["Se", "4i", 0.0971, 0, 0.4358], ["Se", "4i", 0.2277, 0, 0.216], ["Se", "4i", 0.4348, 0, 0.0932]], "relaxed_in": "r²SCAN+rVV10", "starting_structure": "a calculated one from the Alexandria database"}, "ground_state": {"method": "r²SCAN+rVV10", "program": "dft", "energy_above_hull_meV_per_atom": 52, "magnetic_order": "none"}, "notes_on_the_results": {"notes": ["The plasma frequency is 3.08 eV along b, 2.71 at 16° from c and 1.52 at 16° from the normal to the bc plane, with a root mean square of 2.52. On their own k-mesh, these sums have 0.28 states per eV and atom at the Fermi level.", "The resistivity times λ is 27.5 × 10⁻¹⁶ Ω m² along b, 30.7 at 5° from [10−1] and 76.5 at 7° from [101], with a harmonic mean of 36.6."]}, "run_times": {"this_property": ["r²SCAN+rVV10 single point with band energies, 3 runs (9 atoms, 288 k-points): from 14 s (bands at 146 k-points) to 22 s (bands at 320 k-points) on 16 vCPUs (AMD EPYC), summing to 54 s.", "BoltzTraP2, band interpolation and Boltzmann transport, 2 runs (9 atoms, 5 bands): 2 s (146 irreducible k-points) and 3 s (295 irreducible k-points) on 4 vCPUs (AMD EPYC).", "Together these used 15 vCPU-minutes."]}}